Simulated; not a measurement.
{"material": "P-62m TaN(11-20) on Imm2 Cu₂GeTe₃(010)", "family": "joints between two conductors", "design": {"substrate": "Cu2GeTe3", "film": "TaN", "fit": 1}, "method": "One abrupt interface between two stoichiometric slabs in vacuum, at 0 K, with the film strained to the substrate. Indices are on the axes of each space group's standard setting. Each crystal was relaxed beforehand in r²SCAN+rVV10 in VASP. The learned potential PET-MAD ranked its faces and endings, and with D3 chose the arrangement, and but for magnetic metals and some other magnets set the film's thinning and inner displacements and each slab's far face, which DFT holds as they are. r²SCAN+rVV10 in our DFT code (PAW, 480 eV, dipole correction) relaxed up to 6 Å on each side of the interface, and the same atoms of each slab alone, for up to three pairs of endings. The values are those of the pair with the highest work of separation less the cost of its two cuts, which is the potential's less what the bare slabs gain in DFT. That pair's bare film is then compared, by its shape, with a table, made once beforehand, of the substrates that this library's calculations relaxed for the same cut of its face. Here the most like of them lies clearly above the lowest in a cell that tiles this one, of those with no more paired anions. So the film is also started from that lowest slab, strained to fit, and relaxed and run in the same way as the search's. It ends 0.49 J/m² lower, so the work of separation, the film's bare levels and the contact potential are that film's.", "check_against_measurements": {"summary": "The works were compared with published values for 30 pairs. The 6 pairs of solid elements, whose values rest on estimated surface energies, were 0.27 J/m² off (root mean square), but the 24 of a metal on a carbide, nitride or boride, mostly measured as liquid drops and then raised by 28% (the median by which the solid metals' calculated surface energies exceed their liquids' measured surface tensions), were 1.3 J/m² too high on average, and their differences hardly beat predicting none (1.15 against 1.26 J/m²). The work functions of 41 faces, nearly all of elements, were 0.31 eV off, and 0.11 eV too low on average. Works between other compounds, and the distance, are unchecked. About a fifth of the library was added after this comparison: most of its magnets, ordered alloys and semimetals, every crystal of over 24 atoms, and those with Pr, Nd or a noble gas.", "properties": {"work of separation": {"bar": "missed, with an error in a change of 1.18 J/m², against a bar of 0.45 and 1.44 for predicting no change", "least_change_taken_as_resolved": "1.45 J/m²"}, "contact potential": {"bar": "missed, with an error in a change of 0.41 eV, against a bar of 0.30 and 0.82 for predicting no change", "least_change_taken_as_resolved": "0.45 eV"}}}, "warnings": ["Nothing tests how far the two crystals would react in time, or whether this interface could be grown. Other faces, endings or oxygen contents can give very different values."], "caution": "Some of these results are doubtful; see the notes after them.", "substrate": {"formula": "Cu2GeTe3", "space_group": "Imm2", "lattice_lengths_A": [4.28, 12.592, 5.886], "face": "(010)", "cells_in_the_ending": 1, "outer_planes_before_relaxing": "CuTe, GeTe at 2.2 Å", "on_the_relaxed_bare_face": "each element's outermost atom lies at a depth of 0.0 Å for Te, 0.7 Å for Cu and 2.3 Å for Ge", "bare_work_function_eV": 4.63}, "film": {"formula": "TaN", "space_group": "P-62m", "lattice_lengths_A": [5.193, 5.193, 2.905], "face": "(11-20)", "cells_in_the_ending": 1, "outer_planes_before_relaxing": "N₂, N at 0.5 Å, Ta₃ at 1.0 Å, N₂ at 2.6 Å", "on_the_relaxed_bare_face": "each element's outermost atom lies at a depth of 0.0 Å for N and 0.6 Å for Ta", "note": "The lattice lengths are the unstrained crystal's, and the bare levels the strained film's.", "bare_work_function_eV": 5.11}, "fit": "2 cells of TaN(11-20) on 2 of Cu₂GeTe₃(010), with [0001] along [001], in 50.4 Å² and 84 atoms; the film is strained by +1.3% and −4.8% in the plane and +2.1% along its normal", "values": {"work_of_separation_J_per_m2": null, "shortest_distance_across_A": 1.97, "contact_potential_eV": 0.48}, "standard_errors": {}, "definitions": {"work_of_separation_J_per_m2": "The energy to part the interface into two relaxed slabs, with the film still strained.", "shortest_distance_across_A": "The shortest distance between an atom of the substrate and one of the film.", "contact_potential_eV": "The film's work function less the substrate's, on the bare faces that join."}, "search": ["Cu₂GeTe₃ ends, before relaxing and in one cell of its face, in CuTe, GeTe at 2.2 Å", "TaN ends, before relaxing and in one cell of its face, in N₂, N at 0.5 Å, Ta₃ at 1.0 Å, N₂ at 2.6 Å"], "other_endings": [], "bonding": "shortest distance across 1.97 Å (N–Cu, the film's atom first); contacts within 1.17 times their covalent radii and 0.7 Å of both atoms' shortest: N–Cu 4.0 per nm² at 1.97 Å, Ta–Te 4.0 per nm² at 3.54 Å", "structure": {"cell_A": [[0.0, 5.886, 0.0], [-8.56, 0.0, 0.0], [0.0, 0.0, 38.4]], "symbols": "Te Cu Ge Te Cu Te Te Cu Ge Te Cu Te Te Cu Ge Te Cu Te Te Cu Ge Te Cu Te Ta Ta Ta N N N Ta Ta Ta N N N Ta Ta Ta N N N Ta Ta Ta N N N Ta Ta Ta N N N Ta Ta Ta N N N Ta Ta Ta N N N Ta Ta Ta N N N Ta Ta Ta N N N Ta Ta Ta N N N", "substrate_atoms": 24, "positions_from_the_learned_potential_A": [[-2.15, 4.37, 6.9], [-4.28, 5.49, 7.58], [-2.14, 3.13, 9.15], [-4.28, 1.5, 9.2], [-4.28, 0.02, 11.28], [-2.14, 4.54, 11.35], [-4.28, 1.59, 13.27], [-2.16, 3.01, 13.44], [-4.28, 0.22, 15.46], [-2.15, 4.41, 15.6], [-2.06, 3.04, 17.79], [-0.01, 1.6, 17.36], [-6.43, 4.37, 6.9], [-0.0, 5.49, 7.58], [-6.42, 3.13, 9.15], [-0.0, 1.5, 9.2], [-8.56, 0.02, 11.28], [-6.42, 4.54, 11.35], [-0.0, 1.63, 13.22], [-6.4, 3.01, 13.44], [-8.56, 0.14, 15.32], [-6.41, 4.41, 15.6], [-6.5, 3.03, 17.79], [-4.28, 1.78, 17.49], [-8.54, 0.17, 31.5], [-2.78, 1.65, 31.19], [-5.75, 1.65, 31.18], [-4.26, 0.18, 31.19], [-1.51, 0.18, 30.23], [-7.02, 0.18, 30.22], [-4.28, 0.17, 28.86], [-7.11, 1.65, 28.62], [-1.43, 1.65, 28.63], [-8.55, 0.18, 28.07], [-5.87, 0.18, 27.65], [-2.67, 0.18, 27.65], [-8.56, 0.18, 26.07], [-2.83, 1.65, 26.02], [-5.72, 1.65, 26.02], [-4.28, 0.18, 25.46], [-1.66, 0.16, 24.95], [-6.89, 0.2, 24.95], [-4.28, 0.19, 23.43], [-7.11, 1.66, 23.37], [-1.44, 1.65, 23.36], [-8.56, 0.18, 22.76], [-5.94, 0.19, 22.33], [-2.61, 0.18, 22.33], [-8.56, 0.21, 20.7], [-2.81, 1.64, 20.66], [-5.74, 1.64, 20.66], [-4.28, 0.14, 20.25], [-1.69, 0.15, 19.77], [-6.87, 0.15, 19.77], [-8.54, 3.12, 31.5], [-2.78, 4.59, 31.19], [-5.75, 4.59, 31.18], [-4.26, 3.12, 31.19], [-1.51, 3.12, 30.23], [-7.02, 3.12, 30.22], [-4.28, 3.12, 28.86], [-7.11, 4.59, 28.62], [-1.43, 4.59, 28.63], [-8.55, 3.12, 28.07], [-5.87, 3.12, 27.65], [-2.67, 3.12, 27.65], [-8.56, 3.12, 26.07], [-2.83, 4.6, 26.02], [-5.72, 4.6, 26.02], [-4.28, 3.12, 25.46], [-1.66, 3.11, 24.95], [-6.89, 3.14, 24.95], [-4.28, 3.12, 23.41], [-7.12, 4.6, 23.36], [-1.44, 4.59, 23.36], [-8.56, 3.12, 22.77], [-5.95, 3.12, 22.3], [-2.6, 3.11, 22.3], [-8.56, 3.12, 20.71], [-2.81, 4.6, 20.68], [-5.74, 4.61, 20.68], [-4.28, 3.13, 20.2], [-1.66, 3.15, 19.69], [-6.89, 3.15, 19.7]], "relaxed_positions_A": [[-2.15, 4.37, 6.9], [-4.28, 5.49, 7.58], [-2.14, 3.13, 9.15], [-4.28, 1.5, 9.2], [-4.28, 0.02, 11.28], [-2.14, 4.54, 11.35], [-4.28, 1.6, 13.23], [-2.16, 3.01, 13.43], [-4.28, 0.22, 15.43], [-2.15, 4.38, 15.61], [-2.05, 3.03, 17.81], [0.0, 1.61, 17.36], [-6.43, 4.37, 6.9], [-0.0, 5.49, 7.58], [-6.42, 3.13, 9.15], [-0.0, 1.5, 9.2], [-8.56, 0.02, 11.28], [-6.42, 4.54, 11.35], [-0.0, 1.64, 13.2], [-6.4, 3.0, 13.43], [-8.56, 0.13, 15.31], [-6.41, 4.38, 15.61], [-6.51, 3.03, 17.81], [-4.28, 1.81, 17.46], [-8.54, 0.17, 31.51], [-2.78, 1.65, 31.2], [-5.75, 1.65, 31.19], [-4.26, 0.18, 31.2], [-1.52, 0.18, 30.24], [-7.02, 0.18, 30.23], [-4.28, 0.17, 28.86], [-7.12, 1.65, 28.63], [-1.43, 1.65, 28.63], [-8.56, 0.18, 28.08], [-5.87, 0.18, 27.66], [-2.68, 0.18, 27.66], [-8.56, 0.18, 26.08], [-2.84, 1.65, 26.03], [-5.72, 1.65, 26.03], [-4.28, 0.18, 25.47], [-1.66, 0.17, 24.96], [-6.89, 0.2, 24.96], [-4.28, 0.18, 23.42], [-7.11, 1.66, 23.38], [-1.44, 1.65, 23.38], [-8.56, 0.18, 22.82], [-5.95, 0.19, 22.35], [-2.6, 0.18, 22.35], [-8.56, 0.2, 20.76], [-2.8, 1.63, 20.67], [-5.75, 1.63, 20.67], [-4.28, 0.15, 20.26], [-1.67, 0.16, 19.8], [-6.88, 0.17, 19.8], [-8.54, 3.12, 31.51], [-2.78, 4.59, 31.2], [-5.75, 4.59, 31.19], [-4.26, 3.12, 31.2], [-1.52, 3.12, 30.24], [-7.02, 3.12, 30.23], [-4.28, 3.12, 28.86], [-7.12, 4.59, 28.63], [-1.43, 4.59, 28.63], [-8.56, 3.12, 28.08], [-5.87, 3.12, 27.66], [-2.68, 3.12, 27.66], [-8.56, 3.12, 26.08], [-2.84, 4.6, 26.03], [-5.72, 4.6, 26.03], [-4.28, 3.12, 25.47], [-1.66, 3.11, 24.96], [-6.89, 3.14, 24.96], [-4.28, 3.13, 23.41], [-7.12, 4.6, 23.39], [-1.44, 4.59, 23.38], [-8.56, 3.13, 22.82], [-5.96, 3.12, 22.33], [-2.6, 3.11, 22.33], [-8.56, 3.13, 20.77], [-2.82, 4.6, 20.71], [-5.74, 4.61, 20.71], [-4.28, 3.12, 20.21], [-1.65, 3.14, 19.73], [-6.9, 3.15, 19.73]], "largest_force_eV_per_A": 0.028}, "notes_on_the_results": {"warnings": ["Alone, the slab of TaN has rearranged, moving an atom of Ta by 1.5 Å. Its bare levels are that slab's, and the work is measured against it.", "The joined cell is the search's own, and wasn't started again from the lower bare film, so it may not be the lowest. A lower one would have a higher work, and could have another line-up and dipole.", "The comparison with measurements had each search's own bare slabs and joined cell, so it doesn't test a work that is found this way."], "why_null": "Values of work_of_separation_J_per_m2 that aren't known to be sound are left out."}, "run_times": ["structure search with the learned potential PET-MAD and D3 (84 atoms): 168 s on 16 vCPUs (AMD EPYC).", "r²SCAN+rVV10 relaxation of a slab in our DFT code, 3 runs (24 to 84 atoms): 56 to 261 s each on 16 vCPUs (Intel Xeon).", "r²SCAN+rVV10 single point of a slab in our DFT code, 3 runs (24 to 84 atoms): 35 to 196 s each on 16 vCPUs (Intel Xeon).", "r²SCAN+rVV10 relaxation of the film that starts from the table's slab in our DFT code (60 atoms): 231 s on 16 vCPUs (Intel Xeon).", "r²SCAN+rVV10 single point of the film that starts from the table's slab in our DFT code (60 atoms): 61 s on 16 vCPUs (Intel Xeon)."]}